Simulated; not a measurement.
{"formula": "CsGdSeS", "space_group": "P6_3mc", "property": "effective masses", "method": {"name": "r²SCAN+rVV10 without spin–orbit coupling or phonons, as the bare bands' conductivity masses, averaged over each edge's carriers at 300 K", "program": "The DFT code and BoltzTraP2 26.3.1", "known_error": "We have no test on magnets, whose masses depend strongly on the functional."}, "notes": ["A carrier's mass is the harmonic mean over directions.", "The distance to the next band is the least at one k-point, among the states within 0.1 eV of the edge.", "The masses are averaged over magnetic domains.", "Spin–orbit coupling on its heavy atoms can change the masses markedly.", "The moments are held in their order, which a real crystal may have lost at 300 K. Another order, even of nearly the same energy, can halve or double a heavy mass.", "Values are capped at 50 mₑ. A heavier mass is only rough, and the interpolation's noise can make it far too light.", "The remaining notes are on the crystal's structure and ground state.", "The gap in r²SCAN+rVV10 is typically 20 to 30% too narrow, by our tests.", "r²SCAN+rVV10 can choose the wrong magnetic order, or give one to a crystal that really has none."], "values": {"electron_mass_mₑ": 0.57, "electron_masses_by_direction_mₑ": {"in the ab plane": 0.55, "along c": 0.61}, "electron_density_of_states_mass_mₑ": 1.0, "effective_density_of_conduction_states_at_300_K_per_cm3": 2.5e+19, "distance_to_the_next_conduction_band_of_its_spin_eV": 0.0, "hole_mass_mₑ": 1.2, "hole_masses_by_direction_mₑ": {"in the ab plane": 0.78, "along c": "over 50"}, "hole_density_of_states_mass_mₑ": 3.4, "effective_density_of_valence_states_at_300_K_per_cm3": 1.6e+20, "distance_to_the_next_valence_band_of_its_spin_eV": 0.0}, "structure": {"cell": {"a": 4.176, "c": 16.322}, "sites": [["Cs", "2b", "1/3", "2/3", 0], ["Gd", "2a", 0, 0, 0.2427], ["Se", "2b", "1/3", "2/3", 0.3415], ["S", "2b", "1/3", "2/3", 0.6548]], "relaxed_in": "r²SCAN+rVV10", "starting_structure": "a calculated one from the Open Quantum Materials Database"}, "ground_state": {"method": "r²SCAN+rVV10", "program": "dft", "energy_above_hull_meV_per_atom": 4, "magnetic_order": "antiferromagnetic"}, "notes_on_the_results": {"notes": ["Holes: 0.78 mₑ in the ab plane and 130 along c, with a harmonic mean of 1.17. Their density-of-states mass, with all bands and valleys, is 3.44 mₑ. Two bands of one spin meet at the edge, to within 5 meV.", "The magnetic cell is twice as large as the crystal's primitive cell. That folds the bands, so the next band can be the same one, brought from another wavevector."]}, "run_times": {"this_property": ["r²SCAN+rVV10 single point with band energies, 6 runs (16 atoms, 150 k-points, spin-polarised): from 36 s (bands at 32 k-points) to 2.1 min (bands at 320 k-points) on 16 vCPUs (AMD EPYC), summing to 9.7 min.", "BoltzTraP2, band interpolation and Boltzmann transport (16 atoms, 24 bands, 658 irreducible k-points): 18 s on 4 vCPUs (AMD EPYC).", "Together these used 2.6 vCPU-hours."]}}